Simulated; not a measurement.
{"formula": "Sr2Pt3InSn4", "space_group": "P-4m2", "property": "electric field gradients and quadrupole couplings", "method": {"name": "r²SCAN", "program": "dft", "known_error": "These runs use's own PAW data, which differ from the ground state's."}, "notes": ["The gradients are for atoms at rest. Vzz is the tensor's principal value of largest size. A coupling is the size of eQVzz/h, for the isotope's tabulated quadrupole moment Q (Stone, IAEA, INDC(NDS)-0833, 2021). A site's number counts its element's sites in the structure's order.", "Spin–orbit coupling is left out, which can move the gradients at and beside Pt, In and Sn. In our tests it moved some heavy elements' by next to nothing, and Bi's in Bi₂Se₃ by over half."], "caution": "Some of these results are doubtful; see the notes after them.", "values": {"sites": {"Sr": {"Vzz_1e21_V_per_m2": 2.68, "asymmetry": 0.51, "isotope": "87Sr", "quadrupole_coupling_size_MHz": 19.7, "highest_NQR_line_MHz": 3.22}, "Pt1": {"Vzz_1e21_V_per_m2": -6.47, "asymmetry": 0.0, "Vzz_axis": "along c"}, "Pt2": {"Vzz_1e21_V_per_m2": -5.49, "asymmetry": 0.03, "Vzz_axis": "along c (towards a neighbouring Sn)"}, "In": {"Vzz_1e21_V_per_m2": -9.17, "asymmetry": 0.0, "isotope": "115In", "quadrupole_coupling_size_MHz": 171, "highest_NQR_line_MHz": 28.5}, "Sn1": {"Vzz_1e21_V_per_m2": -9.26, "asymmetry": 0.0}, "Sn2": {"Vzz_1e21_V_per_m2": -7.27, "asymmetry": 0.0}, "Sn3": {"Vzz_1e21_V_per_m2": -2.97, "asymmetry": 0.6}}}, "structure": {"cell": {"a": 4.608, "c": 11.338}, "sites": [["Sr", "2g", 0, 0.5, 0.2542], ["Pt", "1a", 0, 0, 0], ["Pt", "2g", 0, 0.5, 0.6221], ["In", "1b", 0.5, 0.5, 0], ["Sn", "1c", 0.5, 0.5, 0.5], ["Sn", "1d", 0, 0, 0.5], ["Sn", "2g", 0, 0.5, 0.8544]], "relaxed_in": "r²SCAN", "starting_structure": "a calculated one from the Alexandria database"}, "ground_state": {"method": "r²SCAN", "program": "dft", "energy_above_hull_meV_per_atom": 46, "magnetic_order": "none"}, "notes_on_the_results": {"notes": ["By Löwdin's projections in the DFT code, Pt1's d orbitals hold 9.15 electrons, and dxy + dx²−y² − (dxz + dyz)/2 − dz² is +0.04, with z along the axis of Vzz; Pt2's d orbitals hold 9.09 electrons, and dxy + dx²−y² − (dxz + dyz)/2 − dz² is −0.05, with z along the axis of Vzz. These counts move charge from anions to cations, so they compare only between sites with like neighbours, and to about 0.03 electron. A positive imbalance makes Vzz more positive, but uneven p orbitals, which aren't counted, often outweigh it.", "The gradient at Pt1 and Pt2 is what is left of large parts that cancel.", "At Sr, In, Sn1, Sn2 and Sn3, a coarser mesh of k-points may change the gradient by up to a quarter, or by 0.04 × 10²¹ V/m² where it is small.", "We haven't compared a gradient at Pt1 and Pt2 with measurement, so the known error doesn't cover it."]}, "run_times": {"this_property": ["r²SCAN single point with electric field gradients (10 atoms, 1,620 k-points): 1.8 min on 4 vCPUs (Intel Xeon).", "r²SCAN single point with electric field gradients on a coarser k-mesh as a check (10 atoms, 768 k-points): 92 s on 4 vCPUs (Intel Xeon).", "r²SCAN single point (10 atoms, 384 k-points): 44 s on 4 vCPUs (AMD EPYC).", "Together these used 16 vCPU-minutes."]}}